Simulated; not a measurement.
{"formula": "SrCu2O4", "space_group": "I4_1/a", "property": "point defect", "of": {"defect": "La on Sr's site"}, "method": {"name": "HSE06 supercell at one k-point, with the atoms held where r²SCAN left them after a search in PBEsol, and corrected for its size", "program": "VASP 6.6.1, with our DFT code for the band gap and the permittivities, and pydefect 0.10.1 for the correction"}, "notes": ["Charges from +1 to −1 were calculated, in a supercell of 70 atoms whose images lie 9.5 Å apart. There, at one mean-value k-point, away from Γ, VASP relaxed ten defect structures with PBEsol, and then, with r²SCAN, the best at each charge that the defect held. A relaxation stops, often at its first step in the second functional, once it is predicted to gain under 4 meV more in the first or 8 meV in the second, and that gain is counted. One that runs out of steps may have up to 50 meV left. The size correction (after Kumagai and Oba) uses a static permittivity of 9.6 to 14.7 by axis.", "Only the nearest neighbours are listed, so longer bonds may be left out.", "The remaining notes are on the crystal's structure and ground state.", "In our tests on oxides and fluorides of Cu or Ag that is beyond divalent, the gap in r²SCAN was typically 45 to 65% narrower than HSE06's, which may itself be too wide."], "caution": "Some of these results are doubtful; see the notes after them.", "structure": {"origin_choice": 2, "cell": {"a": 5.954, "c": 9.464}, "sites": [["Sr", "4a", 0, 0.25, 0.125], ["Cu", "8d", 0, 0, 0.5], ["O", "16f", 0.1426, 0.0103, 0.3283]], "relaxed_in": "r²SCAN", "starting_structure": "a calculated one, made by putting other elements into a structure from the Materials Project or the Crystallography Open Database and relaxing it with the learned potential PET-OMat"}, "values": {"host_band_gap_eV": 2.31, "stable_charges": [1, 0], "transition_levels": [{"charges": "+1/0", "above_valence_band_eV": null, "below_conduction_band_eV": null}]}, "ground_state": {"method": "r²SCAN", "program": "our DFT code", "energy_above_hull_meV_per_atom": 0, "magnetic_order": "none"}, "notes_on_the_results": {"notes": ["VASP then ran HSE06 on two of the defect's structures and on the perfect cell, with the atoms held. Those are the states that were stable in r²SCAN or might become so, with any other spin that lay lowest in PBEsol but that neither of the two could hold, and the hybrid hasn't tested any other charge. The valence-band top is the perfect cell's highest level, moved by r²SCAN's step from its k-point to the true top, and the gap of 2.3 eV is HSE06's by our DFT code.", "A carrier is widely spread in the hybrid. In so small a cell its exchange with itself and the size correction then make its level too deep, so that isn't settled.", "As the Fermi level rises through the gap, the defect's charge goes from +1 to 0. (+1/0) isn't settled, and came out 1.91 eV above the valence-band top and 0.41 eV below the conduction-band bottom. No negative state was found to be stable in the gap.", "Counting from the valence-band top, the study from r²SCAN's energies, in the same gap, has (+1/0) not settled.", "At a charge of +1, it has 8 O at 2.48 to 2.53 Å, where Sr had 8 O at 2.54 to 2.60 Å. At a charge of 0, with one unpaired electron and 36% of the atoms' spin on one Cu, it has 8 O at 2.48 to 2.53 Å, where Sr had 8 O at 2.54 to 2.60 Å.", "At a charge of 0, HSE06 leaves a force of 0.9 eV/Å, net of any in the perfect cell, on an atom, so that state might gain up to some tenths of an eV by relaxing. At a charge of 0 a carrier has a wide orbital, which in so small a cell gains up to 0.16 eV too much by exchange with itself, so it may be bound that much less.", "Where La has a partly filled d or f shell, its levels are less sure, since its structures and spins come from semilocal functionals, and a hybrid too can misplace such a shell. At a charge of −1 the extra electrons spread widely from each of the search's usual starting structures that settled in PBEsol, whose conduction band lies too low. So four distorted starting structures were relaxed again at a k-point where that band lies 0.07 eV higher. None gave a settled structure with those electrons localised in the gap. A DX centre isn't ruled out."], "on_the_method": {"known_error": "Twenty donors' levels were 0.13 eV from measured ones on average, but the eight deeper than 0.1 eV were 0.3 off and the worst 1.2."}}, "run_times": {"this_property": ["Our DFT code, r²SCAN single point (14 atoms, 4×4×4 k-mesh): 5 s on 4 vCPUs (Intel Xeon 6975P-C).", "Our DFT code, HSE06 single point with band energies (14 atoms, 5×5×5 k-mesh, bands at 1 k-point): 53 s on 16 vCPUs (Intel Xeon).", "Our DFT code, r²SCAN single point with band energies (14 atoms, 5×5×5 k-mesh, bands at 4 k-points): 5 s on 4 vCPUs (AMD EPYC).", "Our DFT code, r²SCAN DFPT Γ-point phonons, permittivity and Born charges with their ground state (14 atoms, 128 k-points, further k-points of its own for the field's response): 48 s on 16 vCPUs (Intel Xeon).", "pydefect, finite-size charge corrections, 17 runs: 1 to 3 s each on 4 vCPUs (AMD EPYC), summing to 35 s.", "Its runs, timed or not, include those on the perfect crystal, and the semilocal search for the defect's structures."]}}